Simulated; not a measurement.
{"formula": "Ca2Ni4GeP3", "space_group": "P-4m2", "property": "electric field gradients and quadrupole couplings", "method": {"name": "r²SCAN", "program": "our DFT code", "known_error": "In our tests on 74 crystals, 83 quadrupole couplings of various elements lay typically 10% from the measured ones, and within 25% four times in five, though small ones can be far off."}, "notes": ["The gradients are for atoms at rest. Vzz is the tensor's principal value of largest size. A coupling is the size of eQVzz/h, for the isotope's tabulated quadrupole moment Q (Stone, IAEA, INDC(NDS)-0833, 2021). A site's number counts its element's sites in the structure's order."], "caution": "Some of these results are doubtful; see the notes after them.", "structure": {"cell": {"a": 3.939, "c": 9.428}, "sites": [["Ca", "2g", 0, 0.5, 0.2451], ["Ni", "1a", 0, 0, 0], ["Ni", "1b", 0.5, 0.5, 0], ["Ni", "2g", 0, 0.5, 0.6309], ["Ge", "1c", 0.5, 0.5, 0.5], ["P", "1d", 0, 0, 0.5], ["P", "2g", 0, 0.5, 0.8721]], "relaxed_in": "r²SCAN", "starting_structure": "a calculated one from the Alexandria database"}, "values": {"sites": {"Ca": {"Vzz_1e21_V_per_m2": 0.96, "asymmetry": 0.8, "Vzz_axis": "along c", "isotope": "43Ca", "quadrupole_coupling_size_MHz": 0.95, "highest_NQR_line_MHz": 0.19}, "Ni1": {"Vzz_1e21_V_per_m2": 0.84, "asymmetry": 0.0, "isotope": "61Ni", "quadrupole_coupling_size_MHz": 3.31, "highest_NQR_line_MHz": 1.65}, "Ni2": {"Vzz_1e21_V_per_m2": 0.17, "asymmetry": 0.0, "isotope": "61Ni", "quadrupole_coupling_size_MHz": 0.683, "highest_NQR_line_MHz": 0.341}, "Ni3": {"Vzz_1e21_V_per_m2": -2.81, "asymmetry": 0.11, "isotope": "61Ni", "quadrupole_coupling_size_MHz": 11.0, "highest_NQR_line_MHz": 5.52}, "Ge": {"Vzz_1e21_V_per_m2": -14.3, "asymmetry": 0.0, "isotope": "73Ge", "quadrupole_coupling_size_MHz": 67.8, "highest_NQR_line_MHz": 11.3}, "P1": {"Vzz_1e21_V_per_m2": -5.13, "asymmetry": 0.0}, "P2": {"Vzz_1e21_V_per_m2": -0.42, "asymmetry": 0.12}}}, "ground_state": {"method": "r²SCAN", "program": "our DFT code", "energy_above_hull_meV_per_atom": 38, "magnetic_order": "none"}, "notes_on_the_results": {"notes": ["The gradient at Ni1, Ni2 and Ni3 is less sure than the known error says. In our repeats of gradients over 0.3 × 10²¹ V/m² that passed our other checks, our DFT code's and VASP's sizes differed by over a quarter at 17 of 48 sites of Ni and 12 of 44 of Ir, against 4% of all others.", "At Ni1, Ni2, Ni3, Ge, P1 and P2, a coarser mesh of k-points may change the gradient by up to a quarter, or by 0.04 × 10²¹ V/m² where it is small."]}, "run_times": {"this_property": ["Our DFT code, r²SCAN single point with electric field gradients (10 atoms, 2,700 k-points): 34 s on 16 vCPUs (AMD EPYC).", "Our DFT code, r²SCAN single point with electric field gradients (10 atoms, 1,280 k-points): 90 s on 4 vCPUs (Intel Xeon).", "Together these used 15 vCPU-minutes."]}}